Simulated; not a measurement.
{"formula": "RbMnPaN3", "space_group": "P2_1/m", "property": "magnetic ground state among collinear orders", "method": {"name": "r²SCAN", "program": "dft", "known_error": "On insulators without a U in our tests, it told rightly whether a magnet has a net moment or is an antiferromagnet in 124 of 135, missed measured ordered moments by 0.4 μB on average, and gave an order to 9 of 22 that really have none. Its competing phases and elements may have used any of our builds. Put on one zero, their energies agreed within 0.13 meV per atom in nine of ten, but about one magnetic run in fifty ended in another state."}, "notes": ["The moments are spins alone, and a site's is that within a sphere whose radius is about 0.4 of its atom's shortest bond.", "The values with spin–orbit coupling rest on a further run, with no atom moved and the spins started along c. All the others leave it out.", "Few compounds of Pa have been made, so a missing competing phase is likelier than usual."], "caution": "Some of these results are doubtful; see the notes after them.", "structure": {"cell": {"a": 8.01, "b": 3.618, "c": 8.405, "beta": 106.16}, "sites": [["Rb", "2e", 0.192, 0.25, 0.2116], ["Mn", "2e", 0.0749, 0.25, 0.6036], ["Pa", "2e", 0.658, 0.25, 0.1512], ["N", "2e", 0.1649, 0.25, 0.8388], ["N", "2e", 0.5266, 0.25, 0.8773], ["N", "2e", 0.8586, 0.25, 0.43]], "relaxed_in": "r²SCAN", "starting_structure": "a calculated one from the Alexandria database"}, "values": {"magnetic_order": "antiferromagnetic", "kind_of_order_is_decided_in_this_method": true, "net_moment_μB_per_formula_unit": 0.0, "site_moments_μB": {"Mn": [2.77, -2.77], "Pa": [0.06, -0.06]}, "with_spin_orbit": {"sizes_of_spin_moments_μB": {"Mn": 2.77}}, "without_it_on_the_same_k_points": {"sizes_of_spin_moments_μB": {"Mn": 2.77}}, "list_of_orders": [{"order": "spins opposed in all of the Mn–Mn pairs at 2.57 Å, none at 3.62 Å, all at 7.32 Å and none at 7.70 Å", "energy_meV_per_magnetic_atom": -435}, {"order": "the ground state's order (spins opposed in all of the Mn–Mn pairs at 2.57 Å, none at 3.62 Å, all at 7.32 Å and all at 7.70 Å)", "energy_meV_per_magnetic_atom": -435}, {"order": "spins opposed in all of the Mn–Mn pairs at 2.57 Å, none at 3.62 Å, none at 7.32 Å and none at 7.70 Å", "energy_meV_per_magnetic_atom": -434}, {"order": "spins opposed in half of the Mn–Mn pairs at 2.57 Å, all at 3.62 Å, half at 7.32 Å and half at 7.70 Å", "energy_meV_per_magnetic_atom": -201}, {"order": "parallel spins", "energy_meV_per_magnetic_atom": 0}]}, "ground_state": {"method": "r²SCAN", "program": "dft", "energy_above_hull_meV_per_atom": 28}, "notes_on_the_results": {"notes": ["By their coarse meshes of k-points, the list's energies can be several meV off.", "Spins are opposed in all of the Mn–Mn pairs at 2.57 Å and in none at 3.62 Å. The spins form alternating (010) layers, 1.8 Å apart.", "This is the lowest state found from 17 collinear starts. The list's distances and energies, per Mn, are from rougher runs with fewer k-points, on one structure close to the final one. With the two compared states relaxed and with the full k-points, this state lies 321 meV per Mn below parallel spins. The order that is lowest in the list has no final run to set against this one, so the pattern of the opposed spins is in doubt. The list leaves out further states, from +0.7 up. In the list, the state at 0 is a metal.", "Without a U, the gap in r²SCAN of a compound with moments on an open d shell can be several times too narrow."]}}